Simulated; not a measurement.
{"subject": "A step of wet etching: the B–O bond of B(OH)₂–OPO(OH)₂, attacked in water by HF with H₃O⁺, with 3 further water molecules", "context": "The cluster is a free molecule that stands for one site of borophosphosilicate glass, with no lattice to hold it. The etchant is met in acidified HF. Clusters and etchants are crossed systematically, so this needn't be a workable etch, and one step's rate isn't a film's etch rate.", "cluster_smiles": "O=P(O)(O)[O:2][B:1](O)O", "etchant_smiles": "[FH:3].[OH3+]", "numbered_atoms": "1 is the centre, 2 leaves it, and 3 or an atom like it attacks. Protons on N, O, S and halogens are free to move, so the names are of the starting forms.", "total_charge": 1, "method": {"search": "A learned potential (OrbMol-v2), with a correction for the solvent that we fitted to DFT, searched at random for the complexes, intermediates and saddles, with protons passing directly or by way of the other molecules. It kept only paths on which the named etchant breaks the named bond, though a water may bind the centre too, and which leave the cluster's other bonds whole. So an attack by another of the molecules, on another bond or on a capping group may be faster. Most of that search ran on a quicker network that we taught to copy the potential, which then refined the lowest. All structures are closed shells, so no path by way of radicals, or of the solid's own electrons and holes, was searched.", "structures_and_vibrations": "B3LYP-D4 in PySCF, in a C-PCM continuum of water with SMD's radii (but at least 2 Å for metals), then converged the lowest candidates, followed each saddle downhill to both its ends by relaxations in short steps, and gave the vibrations, by differences of its forces. Its basis is def2-SVP on H to F, and def2-TZVP on heavier atoms without the main groups' f functions, with diffuse functions on N, chalcogens and halogens. Every structure, vibration and energy here is from DFT or beyond. ", "energies": "Final energies are single points by PySCF, in the def2-TZVPD basis with density fitting, in SMD's continuum of water at 25 °C, with SMD18's radii for Br and I and at least 2 Å for each metal. Elements past Kr have def2's scalar-relativistic core potentials, and there is no other relativity, no spin–orbit coupling and no counterpoise correction. The second continuum is C-PCM, with 1.2 times the van der Waals radii (1.32 Å for H, and at least 2.4 Å for metals) and no surface tensions. The values in a vacuum are on the same structures. There most ions with two or more negative charges don't bind their last electrons, which only the basis holds in. CCSD(T) is a composite estimate of its basis limit in a vacuum, with ωB97M-V's solvation energy added: Hartree–Fock in quadruple zeta, MP2's correlation extrapolated from triple and quadruple zeta (both by PySCF), and Psi4's DLPNO-CCSD(T) less its local MP2 in triple zeta, with its normal cut-offs, but for a tight one on pairs and looser ones on triples. The bases are jun-cc-pV(n+d)Z for H, B to F and Al to Cl, cc-pwCVnZ for the d block, and aug-cc-pwCVnZ less its highest diffuse shell for the heavier p block, with core potentials from Cu on. The d block's outer cores and the heavier p block's d shells are correlated, and other cores are frozen. On 14 small reactions of ours, the local approximation was 0.014 eV (0.6% of their mean size) from canonical CCSD(T) on average, and at most 0.04 eV (3%), and bound every complex a little too weakly.", "charges_and_bond_orders": "Charges, Wiberg's bond orders (both in intrinsic atomic orbitals) and frontier levels are ωB97M-V's in SMD. Atoms are numbered by their lines in that point's own structure, and angles are in degrees.", "free_energies": "A free energy adds to each method's energy the zero-point and thermal terms of a rigid rotor and harmonic oscillator, with Grimme's free-rotor entropy for soft modes, at 1 mol/L. Each state is the lowest arrangement that was found for it, with no symmetry number or entropy of conformers, so values are for one bond. Changes of conformer and of hydrogen bonds, the moves of protons away from an intermediate's centre or within the reactants' and products' complexes, and a metal's uptake of water are all taken to be fast.", "barriers_and_rates": "The barrier is the largest rise in free energy along the path, from the separate reactants, their complex, or any intermediate that is reached before that rise's top. B3LYP-D4, with estimated thermal terms, judges which minima off the path are so reached. But where such a minimum seemed deep enough to raise the barrier, and its way in lay within about 30 kJ/mol of that top, ωB97M-V at 25 °C settles it for all methods. Every method's barrier is along the path that is lowest by ωB97M-V, which needn't be its own lowest. Rates are Eyring's, with no tunnelling or recrossing. The continuum is that of pure water at 25 °C at every temperature, which is a rough stand-in for a hot or concentrated bath, and its own entropy is counted in the energy. Bringing molecules together costs a gas's entropy here, so a barrier from the separate reactants probably grows too fast with temperature, by roughly 15 kJ/mol in 100 K, and these rates give no reliable activation energy."}, "known_errors": "These calculations missed their check against measurements, in every method. On 31 measured rates of molecules in water, ωB97M-V's barriers are 13 kJ/mol (17%) off on average, which is over a hundredfold in rate. It orders 49 of 53 clearly different pairs of molecules' rates rightly, but its differences are about as far off as the measured ones are large. Against 19 etch rates of Si, Ge and their compounds, each taken as one site's barrier, it's 27 kJ/mol (30%) off, and orders only 16 of 21 clear pairs rightly, so it doesn't predict selectivities. Its 22 activation energies are 30 kJ/mol (51%) too low on average. No molecule tested an oxidation, fluoride's attack on Si, or any bond of Si or Ge but Si–O, and nothing tested HfO₂, ZrO₂, a low-k film or any III–V compound but AlN. For four reactions of fluoroborates, ωB97M-V's barriers are 16 kJ/mol (17%) off on average. In our own tests, three new searches in place of the one, with an earlier and less thorough way of following them up, moved 102 barriers by 4 kJ/mol (6%) on average, 13 of them by over 10, and by at most 26. Converging and vibrating the structures again in a triple-zeta basis on every atom moved 21 smaller cases' barriers by 1.2 kJ/mol (1.4%) on average, and by at most 4. The forces leave out the grid's response. Adding it, on a finer grid, moved 34 structures' free energies by 0.3 kJ/mol on average (0.4% of a typical barrier), and by at most 3.", "separate_reactants": {"about": "The zero of every level is the cluster alone at 1 mol/L, and the etchant together with its waters at 1 mol/L, each in the continuum. That leaves out the coming together of HF and H₃O⁺ from a dilute bath, whose free energy is +21 kJ/mol by ωB97M-V at 1 mol/L, from three waters round each.", "cluster": {"centre": "B6", "centre's_charge": 1.01, "centre's_neighbours": [{"atoms": "B6–O5", "group": "O(P), which leaves", "length_ang": 1.401, "bond_order": 0.86, "charge": -0.83, "hydrogen_bonds_accepted": 0}, {"atoms": "B6–O7", "group": "OH", "length_ang": 1.354, "bond_order": 1.05, "charge": -0.73, "hydrogen_bonds_accepted": 0, "angle_from_the_leaving_atom": 119}, {"atoms": "B6–O8", "group": "OH", "length_ang": 1.359, "bond_order": 1.02, "charge": -0.74, "hydrogen_bonds_accepted": 0, "angle_from_the_leaving_atom": 118}], "highest_filled_eV": -11.485, "lowest_empty_eV": 0.544}, "etchant_with_its_waters": {"molecules": "HF + H₃O⁺ + 3 H₂O", "highest_filled_eV": -12.274, "imaginary_modes_counted_as_real_per_cm": ["30i"]}}, "mechanism": "associative: the centre takes a new group, and the bond breaks afterwards", "lowest_path_found": [{"point": "the reactants' complex", "molecules": "BH₄PO₆ + HF + H₃O⁺ + 3 H₂O", "free_energy_at_25_C_kJ_per_mol": {"ωB97M-V": 2.4, "PBE0-D3(BJ)": -3.7, "r²SCAN-D4": -1.2, "LC-ωPBE-D3(BJ)": 3.5, "ωB97M-V in C-PCM": 2.3}, "energy_without_thermal_terms_by_ωB97M-V_kJ_per_mol": -64.1, "centre": "B6", "centre's_charge": 0.99, "centre's_neighbours": [{"atoms": "B6–O5", "group": "O(P), which leaves", "length_ang": 1.398, "bond_order": 0.87, "charge": -0.83, "hydrogen_bonds_accepted": 0}, {"atoms": "B6–O7", "group": "OH", "length_ang": 1.369, "bond_order": 0.99, "charge": -0.71, "hydrogen_bonds_accepted": 1, "angle_from_the_leaving_atom": 113}, {"atoms": "B6–O8", "group": "OH", "length_ang": 1.348, "bond_order": 1.08, "charge": -0.74, "hydrogen_bonds_accepted": 0, "angle_from_the_leaving_atom": 125}]}, {"point": "saddle 1", "what": "Between the two ends of its descents, B6–F9 forms.", "unstable_mode_per_cm": "236i", "that_mode_mostly_changes": ["B6–F9"], "free_energy_at_25_C_kJ_per_mol": {"ωB97M-V": 31.6, "PBE0-D3(BJ)": 33.6, "r²SCAN-D4": 28.5, "LC-ωPBE-D3(BJ)": 36.2, "ωB97M-V in C-PCM": 42.7}, "energy_without_thermal_terms_by_ωB97M-V_kJ_per_mol": -42.6, "centre": "B6", "centre's_charge": 0.95, "centre's_neighbours": [{"atoms": "B6–O5", "group": "O(P), which leaves", "length_ang": 1.432, "bond_order": 0.79, "charge": -0.84, "hydrogen_bonds_accepted": 0}, {"atoms": "B6–O7", "group": "OH", "length_ang": 1.379, "bond_order": 0.97, "charge": -0.76, "hydrogen_bonds_accepted": 0, "angle_from_the_leaving_atom": 117}, {"atoms": "B6–O8", "group": "OH", "length_ang": 1.378, "bond_order": 0.97, "charge": -0.76, "hydrogen_bonds_accepted": 0, "angle_from_the_leaving_atom": 116}, {"atoms": "B6–F9", "group": "F", "length_ang": 1.962, "bond_order": 0.26, "charge": -0.56, "hydrogen_bonds_accepted": 2, "angle_from_the_leaving_atom": 96}]}, {"point": "intermediate 1", "what": "an adduct", "molecules": "BH₄PO₆F⁻ + 2 H₃O⁺ + 2 H₂O", "free_energy_at_25_C_kJ_per_mol": {"ωB97M-V": -11.3, "PBE0-D3(BJ)": -13.7, "r²SCAN-D4": -16.1, "LC-ωPBE-D3(BJ)": -10.7, "ωB97M-V in C-PCM": 1.2}, "energy_without_thermal_terms_by_ωB97M-V_kJ_per_mol": -87.9, "centre": "B6", "centre's_charge": 0.97, "centre's_neighbours": [{"atoms": "B6–O5", "group": "O(P), which leaves", "length_ang": 1.507, "bond_order": 0.69, "charge": -0.86, "hydrogen_bonds_accepted": 0}, {"atoms": "B6–O7", "group": "OH", "length_ang": 1.461, "bond_order": 0.77, "charge": -0.74, "hydrogen_bonds_accepted": 1, "angle_from_the_leaving_atom": 113}, {"atoms": "B6–O8", "group": "OH", "length_ang": 1.46, "bond_order": 0.77, "charge": -0.72, "hydrogen_bonds_accepted": 1, "angle_from_the_leaving_atom": 107}, {"atoms": "B6–F9", "group": "F", "length_ang": 1.414, "bond_order": 0.73, "charge": -0.51, "hydrogen_bonds_accepted": 0, "angle_from_the_leaving_atom": 106}]}, {"point": "saddle 2", "what": "Between the two ends of its descents, B6–O5 breaks.", "unstable_mode_per_cm": "182i", "that_mode_mostly_changes": ["O5–B6"], "free_energy_at_25_C_kJ_per_mol": {"ωB97M-V": 6.6, "PBE0-D3(BJ)": 8.9, "r²SCAN-D4": 6.0, "LC-ωPBE-D3(BJ)": 14.9, "ωB97M-V in C-PCM": 7.9}, "energy_without_thermal_terms_by_ωB97M-V_kJ_per_mol": -68.2, "centre": "B6", "centre's_charge": 1.01, "centre's_neighbours": [{"atoms": "B6–O5", "group": "O(P), which leaves", "length_ang": 2.031, "bond_order": 0.28, "charge": -0.96, "hydrogen_bonds_accepted": 0}, {"atoms": "B6–O7", "group": "OH", "length_ang": 1.386, "bond_order": 0.92, "charge": -0.72, "hydrogen_bonds_accepted": 1, "angle_from_the_leaving_atom": 102}, {"atoms": "B6–O8", "group": "OH", "length_ang": 1.384, "bond_order": 0.94, "charge": -0.73, "hydrogen_bonds_accepted": 1, "angle_from_the_leaving_atom": 102}, {"atoms": "B6–F9", "group": "F", "length_ang": 1.367, "bond_order": 0.81, "charge": -0.47, "hydrogen_bonds_accepted": 0, "angle_from_the_leaving_atom": 94}]}, {"point": "the products' complex", "molecules": "H₃PO₄ + BH₂O₂F + H₃O⁺ + 3 H₂O", "free_energy_at_25_C_kJ_per_mol": {"ωB97M-V": -12.2, "PBE0-D3(BJ)": -13.3, "r²SCAN-D4": -13.9, "LC-ωPBE-D3(BJ)": -7.3, "ωB97M-V in C-PCM": -13.4}, "energy_without_thermal_terms_by_ωB97M-V_kJ_per_mol": -77.8, "centre": "B6", "centre's_charge": 1.06, "centre's_neighbours": [{"atoms": "B6–O5", "group": "OH(P), which leaves", "length_ang": 2.973, "bond_order": 0.03, "charge": -0.87, "hydrogen_bonds_accepted": 0}, {"atoms": "B6–O7", "group": "OH", "length_ang": 1.353, "bond_order": 1.04, "charge": -0.73, "hydrogen_bonds_accepted": 0}, {"atoms": "B6–O8", "group": "OH", "length_ang": 1.361, "bond_order": 0.99, "charge": -0.72, "hydrogen_bonds_accepted": 1}, {"atoms": "B6–F9", "group": "F", "length_ang": 1.352, "bond_order": 0.84, "charge": -0.45, "hydrogen_bonds_accepted": 0}]}], "barrier": {"at_25_C_kJ_per_mol": {"ωB97M-V": 31.6, "PBE0-D3(BJ)": 37.3, "r²SCAN-D4": 29.7, "LC-ωPBE-D3(BJ)": 36.2, "ωB97M-V in C-PCM": 42.7}, "range_over_the_methods_kJ_per_mol": 13.0, "that_range_as_percent_of_ωB97M-V's_barrier": 41, "by_ωB97M-V_it_runs": "from the separate reactants to saddle 1", "its_parts_by_ωB97M-V_kJ_per_mol": {"energy_in_a_vacuum": -34.9, "the_continuum": -7.7, "zero_point_energy": 16.4, "thermal_enthalpy": -2.0, "minus_T_times_entropy": 59.8}, "the_same_rise_by_the_structures'_B3LYP-D4_kJ_per_mol": 25.7}, "rates": [{"celsius": 25, "barrier_by_ωB97M-V_kJ_per_mol": 31.6, "log10_of_the_rate_per_second_with_1_mol_per_L_of_etchant_with_its_parts_together": {"ωB97M-V": 7.3, "PBE0-D3(BJ)": 6.3, "r²SCAN-D4": 7.6, "LC-ωPBE-D3(BJ)": 6.5, "ωB97M-V in C-PCM": 5.3}}, {"celsius": 80, "barrier_by_ωB97M-V_kJ_per_mol": 42.7, "log10_of_the_rate_per_second_with_1_mol_per_L_of_etchant_with_its_parts_together": {"ωB97M-V": 6.6, "PBE0-D3(BJ)": 6.3, "r²SCAN-D4": 7.0, "LC-ωPBE-D3(BJ)": 5.9, "ωB97M-V in C-PCM": 4.9}}], "another_path": {"mechanism": "associative: the centre takes a new group, and the bond breaks afterwards", "points": ["the reactants' complex", {"point": "saddle 3", "what": "Between the two ends of its descents, B6–F9 forms, H18 moves from F9 to O10 and H23 moves from O11 to O8.", "unstable_mode_per_cm": "362i", "that_mode_mostly_changes": ["F9–H18", "O10–H18", "B6–F9"], "free_energy_at_25_C_kJ_per_mol": {"ωB97M-V": 32.6, "PBE0-D3(BJ)": 34.1, "r²SCAN-D4": 27.9, "LC-ωPBE-D3(BJ)": 36.6, "ωB97M-V in C-PCM": 39.4}, "energy_without_thermal_terms_by_ωB97M-V_kJ_per_mol": -31.4, "centre": "B6", "centre's_charge": 0.96, "centre's_neighbours": [{"atoms": "B6–O5", "group": "O(P), which leaves", "length_ang": 1.407, "bond_order": 0.83, "charge": -0.83, "hydrogen_bonds_accepted": 0}, {"atoms": "B6–O7", "group": "OH", "length_ang": 1.369, "bond_order": 1.01, "charge": -0.74, "hydrogen_bonds_accepted": 0, "angle_from_the_leaving_atom": 119}, {"atoms": "B6–O8", "group": "OH", "length_ang": 1.396, "bond_order": 0.9, "charge": -0.7, "hydrogen_bonds_accepted": 1, "angle_from_the_leaving_atom": 111}, {"atoms": "B6–F9", "group": "F", "length_ang": 2.002, "bond_order": 0.24, "charge": -0.55, "hydrogen_bonds_accepted": 1, "angle_from_the_leaving_atom": 98}], "other_changing_bonds": [{"atoms": "O8–H23", "length_ang": 1.535, "bond_order": 0.17}, {"atoms": "F9–H18", "length_ang": 1.147, "bond_order": 0.4}, {"atoms": "O10–H18", "length_ang": 1.202, "bond_order": 0.42}, {"atoms": "O11–H23", "length_ang": 1.029, "bond_order": 0.65}]}, {"point": "intermediate 2", "what": "an adduct", "molecules": "BH₅PO₆F + H₃O⁺ + 3 H₂O", "free_energy_at_25_C_kJ_per_mol": {"ωB97M-V": -20.4, "PBE0-D3(BJ)": -20.8, "r²SCAN-D4": -21.7, "LC-ωPBE-D3(BJ)": -18.7, "ωB97M-V in C-PCM": -11.2}, "energy_without_thermal_terms_by_ωB97M-V_kJ_per_mol": -99.5, "centre": "B6", "centre's_charge": 0.99, "centre's_neighbours": [{"atoms": "B6–O5", "group": "O(P), which leaves", "length_ang": 1.478, "bond_order": 0.73, "charge": -0.85, "hydrogen_bonds_accepted": 0}, {"atoms": "B6–O7", "group": "OH", "length_ang": 1.437, "bond_order": 0.82, "charge": -0.73, "hydrogen_bonds_accepted": 1, "angle_from_the_leaving_atom": 109}, {"atoms": "B6–O8", "group": "OH₂", "length_ang": 1.522, "bond_order": 0.64, "charge": -0.62, "hydrogen_bonds_accepted": 0, "angle_from_the_leaving_atom": 111}, {"atoms": "B6–F9", "group": "F", "length_ang": 1.4, "bond_order": 0.75, "charge": -0.5, "hydrogen_bonds_accepted": 0, "angle_from_the_leaving_atom": 108}]}, {"point": "saddle 4", "what": "Between the two ends of its descents, H17 moves from O8 to O13.", "unstable_mode_per_cm": "515i", "that_mode_mostly_changes": ["O8–H17", "O13–H17"], "free_energy_at_25_C_kJ_per_mol": {"ωB97M-V": -18.6, "PBE0-D3(BJ)": -21.8, "r²SCAN-D4": -24.6, "LC-ωPBE-D3(BJ)": -18.8, "ωB97M-V in C-PCM": -6.1}, "energy_without_thermal_terms_by_ωB97M-V_kJ_per_mol": -90.5, "note": "By ωB97M-V, with the thermal terms, it lies under a neighbouring minimum, and so is no barrier from that side.", "centre": "B6", "centre's_charge": 0.98, "centre's_neighbours": [{"atoms": "B6–O5", "group": "O(P), which leaves", "length_ang": 1.512, "bond_order": 0.68, "charge": -0.87, "hydrogen_bonds_accepted": 0}, {"atoms": "B6–O7", "group": "OH", "length_ang": 1.452, "bond_order": 0.79, "charge": -0.73, "hydrogen_bonds_accepted": 1, "angle_from_the_leaving_atom": 111}, {"atoms": "B6–O8", "group": "OH", "length_ang": 1.473, "bond_order": 0.73, "charge": -0.68, "hydrogen_bonds_accepted": 1, "angle_from_the_leaving_atom": 111}, {"atoms": "B6–F9", "group": "F", "length_ang": 1.406, "bond_order": 0.74, "charge": -0.5, "hydrogen_bonds_accepted": 0, "angle_from_the_leaving_atom": 105}], "other_changing_bonds": [{"atoms": "O8–H17", "length_ang": 1.243, "bond_order": 0.38}, {"atoms": "O13–H17", "length_ang": 1.18, "bond_order": 0.45}]}, "intermediate 1", "saddle 2", "the products' complex"], "barrier_at_25_C_kJ_per_mol": {"ωB97M-V": 32.6, "PBE0-D3(BJ)": 37.7, "r²SCAN-D4": 29.1, "LC-ωPBE-D3(BJ)": 36.6, "ωB97M-V in C-PCM": 39.4}}, "net_reaction": {"about": "That bond's reaction with the neutral reagent, between separate molecules in the continuum with no explicit water, each at 1 mol/L but for water, which is pure. Against eight measured equilibria, ωB97M-V's net reactions are 28 kJ/mol (109%) too favourable for the four in which HF replaces a borate's OH, and 6 (47%) off on average for the rest. Against the NBS tables (Wagman et al., J. Phys. Chem. Ref. Data 11, Suppl. 2, 1982), ωB97M-V in SMD hydrates a lone HF 14 kJ/mol (43%) too weakly, and a water 4 kJ/mol (16%) too strongly, which by itself makes the side with HF too high.", "smiles": "F + O=P(O)(O)OB(O)O >> O=P(O)(O)O + OB(O)F", "free_energy_at_25_C_kJ_per_mol": {"ωB97M-V": -31.6, "PBE0-D3(BJ)": -31.7, "r²SCAN-D4": -34.8, "LC-ωPBE-D3(BJ)": -30.9, "CCSD(T)": -30.0, "ωB97M-V in C-PCM": -28.8}, "energy_without_thermal_terms_by_ωB97M-V_kJ_per_mol": -22.6}, "other_saddles_or_held_points": {"about": "These are the structures' own B3LYP-D4 energies, with no thermal terms, above the reactants' complex. None is on the paths above.", "list": [{"between": ["the products' complex", "intermediate 2"], "is_a_saddle": true, "energy_kJ_per_mol": 20.8, "changing_bonds_ang": ["O–H 1.04", "O–B 1.98", "O–H 1.46", "O–H 1.50", "O–H 1.05"]}]}, "starts_in_the_search": 9467, "series": ["B(OH)₂ bound to a bridge, in which what changes is the group that leaves", "B(OH)₂–OPO(OH)₂ with each etchant"], "structures_ang": {"the separate cluster": ["O 0.282 2.328 1.498", "P 0.463 0.991 0.920", "O 1.900 0.675 0.337", "O 0.117 -0.129 1.980", "O -0.437 0.741 -0.352", "B -0.786 -0.446 -1.008", "O -1.517 -0.388 -2.146", "O -0.376 -1.618 -0.454", "H 2.638 0.786 0.964", "H 0.111 -1.039 1.623", "H -1.740 0.513 -2.430", "H -0.654 -2.414 -0.933"], "the reactants' complex": ["O -0.314 -2.857 -0.498", "P -0.023 -1.341 -0.692", "O 1.371 -1.364 -1.371", "O -1.095 -0.614 -1.441", "O 0.208 -0.675 0.717", "B -0.558 -0.337 1.837", "O -0.022 0.682 2.578", "O -1.709 -0.936 2.205", "F -1.606 1.717 -1.209", "O 0.811 2.685 -1.024", "O 2.272 0.902 -2.309", "O 1.471 2.658 1.389", "O -2.533 -3.180 0.830", "H 0.977 1.941 1.856", "H -1.405 0.715 -1.301", "H -0.531 0.905 3.373", "H -2.024 -1.716 1.693", "H -0.133 2.368 -1.091", "H 1.098 2.659 -0.006", "H 1.722 -0.491 -1.742", "H 1.383 2.026 -1.530", "H -1.184 -3.072 -0.028", "H 3.224 1.012 -2.142", "H 2.168 0.965 -3.274", "H 2.412 2.443 1.497", "H -2.630 -3.979 1.375", "H -3.350 -3.114 0.309"], "saddle 1": ["O 1.177 -3.314 0.439", "P 0.660 -1.928 -0.109", "O 1.576 -1.600 -1.330", "O -0.786 -2.083 -0.422", "O 0.994 -0.806 0.923", "B 0.454 -0.446 2.200", "O 1.264 0.310 3.021", "O -0.460 -1.321 2.744", "F -0.744 0.960 1.542", "O -0.073 2.098 -0.546", "O 2.021 0.969 -1.674", "O -2.224 1.398 -1.914", "O -2.430 -0.246 0.166", "H -2.903 2.076 -2.070", "H -1.832 -1.042 -0.104", "H 1.932 0.818 2.537", "H -0.685 -1.111 3.662", "H -0.280 1.636 0.358", "H -2.076 0.968 -2.774", "H 1.757 -0.623 -1.502", "H 0.745 1.673 -0.960", "H 2.128 -3.362 0.644", "H 2.857 1.227 -1.248", "H 2.110 1.239 -2.604", "H -0.856 1.899 -1.146", "H -2.496 0.335 -0.650", "H -1.830 0.276 0.816"], "intermediate 1": ["O 1.276 0.529 -1.183", "P 1.648 1.195 0.114", "O 1.094 2.656 0.210", "O 3.212 1.335 0.281", "O 1.247 0.411 1.376", "B 0.033 -0.388 1.773", "O -1.190 0.093 1.136", "O 0.300 -1.773 1.397", "F -0.070 -0.253 3.177", "O -1.334 0.022 -1.337", "O -1.270 2.873 1.306", "O -1.181 -2.485 -2.221", "O 1.114 -2.089 -0.946", "H 0.171 2.771 0.608", "H 3.684 1.679 -0.498", "H -1.362 1.039 1.336", "H 0.771 -2.032 0.054", "H -0.434 -2.364 1.627", "H -0.387 0.305 -1.501", "H -1.404 -0.913 -1.692", "H -1.256 3.338 2.158", "H -1.945 3.325 0.773", "H -1.353 -0.016 -0.262", "H -1.772 -3.159 -1.843", "H 0.314 -2.353 -1.490", "H 1.293 -1.121 -1.171", "H -1.200 -2.625 -3.182"], "saddle 2": ["O -1.698 0.528 -1.447", "P -0.233 0.128 -1.805", "O -0.138 0.323 -3.370", "O 0.693 1.277 -1.276", "O 0.169 -1.231 -1.349", "B 0.567 -2.054 0.465", "O 1.008 -0.954 1.184", "O -0.672 -2.559 0.821", "F 1.499 -2.918 -0.036", "O -0.349 2.881 0.795", "O -0.720 0.734 2.100", "O -2.533 -0.577 0.765", "O 2.915 0.484 -0.175", "H -0.685 -0.283 -3.902", "H 1.594 0.991 -0.908", "H 0.013 0.097 1.785", "H -0.564 1.639 1.618", "H -0.875 -3.409 0.403", "H 0.318 3.474 1.174", "H 3.437 1.177 0.262", "H -2.079 0.115 -0.603", "H -2.039 -1.434 0.803", "H -1.559 0.335 1.709", "H -3.467 -0.761 0.951", "H 0.055 2.511 -0.018", "H 3.536 0.011 -0.753", "H 1.808 -0.523 0.807"], "the products' complex": ["O -0.651 1.363 1.577", "P -0.826 -0.074 1.939", "O 0.305 -0.688 2.824", "O -2.122 -0.181 2.838", "O -0.963 -1.031 0.718", "B 1.307 -1.338 -1.178", "O 0.581 -1.198 -2.312", "O 1.925 -0.249 -0.644", "F 1.459 -2.550 -0.598", "O 2.759 -0.620 1.885", "O 0.541 1.972 -0.566", "O -2.467 -0.352 -1.213", "O -1.220 1.789 -2.474", "H 1.247 -0.663 2.461", "H -2.373 -1.079 3.119", "H 0.186 -2.021 -2.637", "H 2.330 -0.399 0.250", "H 1.141 1.169 -0.678", "H 3.292 0.097 2.269", "H 3.256 -1.437 2.060", "H -1.585 -0.727 -0.052", "H -0.129 1.944 -1.329", "H 0.023 1.777 0.310", "H -3.346 -0.074 -0.911", "H -2.092 0.426 -1.688", "H -0.835 1.552 -3.335", "H -1.744 2.591 -2.636"], "saddle 3": ["O 1.696 -0.360 1.598", "P 0.982 0.910 1.313", "O 1.634 1.831 0.239", "O 0.898 1.925 2.521", "O -0.482 0.558 0.895", "B -1.593 1.163 0.277", "O -1.681 2.529 0.269", "O -2.693 0.304 0.288", "F -1.033 0.872 -1.622", "O 0.528 -0.843 -1.992", "O -2.127 -2.184 0.515", "O 2.822 0.590 -1.734", "O 0.385 -2.324 0.278", "H 2.114 1.366 -0.520", "H 0.454 1.585 3.318", "H -2.521 2.874 -0.067", "H -3.508 0.640 -0.113", "H -0.279 0.025 -1.797", "H 0.502 -1.468 -1.220", "H 0.910 -1.710 0.861", "H 1.419 -0.407 -1.961", "H -1.084 -2.256 0.466", "H -2.403 -1.198 0.419", "H 3.641 0.129 -1.486", "H 3.056 1.150 -2.493", "H 0.778 -3.208 0.356", "H -2.415 -2.495 1.393"], "intermediate 2": ["O 0.976 0.518 -1.584", "P 1.413 1.427 -0.482", "O 1.797 2.818 -1.115", "O 2.708 0.944 0.257", "O 0.330 1.704 0.589", "B -0.718 0.944 1.302", "O -1.915 0.929 0.507", "O -0.266 -0.483 1.579", "F -0.894 1.539 2.557", "O -1.588 0.439 -1.968", "O 2.240 -0.450 2.459", "O -2.185 -2.102 -2.097", "O 0.099 -1.950 -0.448", "H 2.135 3.491 -0.497", "H 2.577 0.404 1.096", "H -2.654 0.472 0.936", "H -0.200 -1.116 0.751", "H 0.623 -0.527 2.037", "H -0.571 0.472 -1.962", "H -1.852 -0.528 -2.110", "H 2.441 0.020 3.286", "H 2.687 -1.310 2.528", "H -1.820 0.649 -0.983", "H -3.064 -2.313 -1.740", "H -0.717 -2.159 -0.952", "H 0.551 -1.272 -0.994", "H -2.133 -2.562 -2.951"], "saddle 4": ["O 0.864 0.669 -1.500", "P 1.257 1.551 -0.355", "O 1.510 2.998 -0.928", "O 2.616 1.136 0.308", "O 0.194 1.672 0.757", "B -0.796 0.722 1.392", "O -2.032 0.664 0.632", "O -0.251 -0.645 1.465", "F -1.009 1.227 2.687", "O -1.701 0.398 -1.855", "O 2.338 -0.518 2.341", "O -1.953 -2.217 -2.122", "O 0.247 -1.844 -0.573", "H 1.804 3.668 -0.286", "H 2.556 0.499 1.088", "H -2.590 1.438 0.801", "H -0.069 -1.300 0.425", "H 0.624 -0.663 1.926", "H -0.696 0.535 -1.876", "H -1.863 -0.573 -2.063", "H 2.556 -0.143 3.210", "H 2.844 -1.344 2.278", "H -1.919 0.513 -0.839", "H -2.769 -2.598 -1.756", "H -0.562 -2.119 -1.080", "H 0.630 -1.089 -1.087", "H -1.829 -2.638 -2.989"]}, "run_times": ["search by a learned potential (OrbMol-v2) plus a model of solvation (27 atoms): 678 s on 32 vCPUs (AMD EPYC).", "convergence of saddles, with the descents to their ends, by B3LYP-D4 in C-PCM water, in PySCF, 5 runs (27 atoms): 609 to 797 s each on 8 vCPUs (AMD EPYC).", "relaxation of the lowest candidates by B3LYP-D4 in C-PCM water, in PySCF, 5 runs (27 atoms): 46 to 642 s each on 8 vCPUs (AMD EPYC).", "vibrations by B3LYP-D4 in C-PCM water, in PySCF, 8 runs (27 atoms): 837 to 1,150 s each on 16 vCPUs (AMD EPYC, Intel Xeon).", "def2-TZVPD single points in PySCF, in four functionals in SMD water, and in ωB97M-V also in C-PCM and a vacuum, 9 runs (27 atoms): 505 to 840 s each on 8 vCPUs (AMD EPYC, Intel Xeon).", "search by a learned potential (OrbMol-v2) plus a model of solvation, 2 runs (12 to 15 atoms): 113 to 392 s each on 16 vCPUs (AMD EPYC).", "relaxation of the lowest candidates by B3LYP-D4 in C-PCM water, in PySCF, 5 runs (2 to 15 atoms): 12 to 165 s each on 4 vCPUs (AMD EPYC, Intel Xeon).", "vibrations by B3LYP-D4 in C-PCM water, in PySCF, 5 runs (2 to 15 atoms): 7 to 311 s each on 4 vCPUs (AMD EPYC).", "search by a learned potential (OrbMol-v2) plus a model of solvation, 3 runs (2 to 8 atoms): 11 to 161 s each on 4 vCPUs (AMD EPYC).", "def2-TZVPD single points in PySCF, in four functionals in SMD water, and in ωB97M-V also in C-PCM and a vacuum, 5 runs (2 to 15 atoms): 11 to 177 s each on 4 vCPUs (AMD EPYC)."]}